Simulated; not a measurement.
{"formula": "K3TlNp2S6", "space_group": "C2/m", "property": "Bader charges", "method": {"name": "r²SCAN+rVV10, with Bader's analysis of the density", "program": "our DFT code", "known_error": "In our tests on over 100 crystals, our DFT code's and VASP's mean charges of an element differed by 0.01 e in the median, and by about 0.3 e at most, in perchlorates, where our DFT code's match a calculation with all the electrons."}, "notes": ["Sites are numbered by element in the order of the structure's list, and are given only where an element's atoms differ by 0.05 e or more.", "A Bader charge is not an oxidation state: in a salt it's usually smaller, and in an alloy it also counts how the atoms share the space.", "Our own script averages the atoms' charges, and gives any maximum of the density on a bond between two like atoms of a non-metal or metalloid to those atoms.", "The values leave out spin–orbit coupling.", "The remaining notes are on the crystal's structure and ground state.", "A partly filled 5f shell has several states in r²SCAN, and a calculation can end in one that is up to 0.1 eV per atom above the lowest, with another gap and another ranking of the magnetic orders.", "The ground state's moments on neptunium are the spins alone, without the orbital moments that spin–orbit coupling brings. The real moments on neptunium, and their order, may be quite different, or they may vanish.", "r²SCAN puts the filled 5f levels of neptunium too high and the empty ones too low, so the real gap may be much wider than r²SCAN's.", "r²SCAN+rVV10 can choose the wrong magnetic order, or give one to a crystal that really has none."], "structure": {"cell": {"a": 18.527, "b": 4.124, "c": 8.832, "beta": 103.34}, "sites": [["K", "2a", 0, 0, 0], ["K", "4i", 0.3488, 0, 0.6591], ["Tl", "2c", 0, 0, 0.5], ["Np", "4i", 0.3306, 0, 0.1648], ["S", "4i", 0.176, 0, 0.6366], ["S", "4i", 0.1776, 0, 0.0552], ["S", "4i", 0.4717, 0, 0.2323]], "relaxed_in": "r²SCAN+rVV10", "starting_structure": "a calculated one from the Alexandria database"}, "values": {"mean_charges_e": {"K": 0.81, "Tl": 0.54, "Np": 2.03, "S": -1.17}, "charges_of_unlike_sites_e": {"S1": -1.2, "S2": -1.21, "S3": -1.11}, "mean_basin_volumes_Å3": {"K": 21.4, "Tl": 30.0, "Np": 19.7, "S": 32.5}}, "ground_state": {"method": "r²SCAN+rVV10", "program": "our DFT code", "energy_above_hull_meV_per_atom": 33, "magnetic_order": "antiferromagnetic"}, "run_times": {"this_property": ["Our DFT code, r²SCAN+rVV10 single point with Bader charges (24 atoms, 72 k-points, spin-polarised): 10 min on 16 vCPUs (Intel Xeon)."]}}